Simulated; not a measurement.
{"layers_of": "Cl", "formula": "Cl", "series": "Only the coverage changes.", "face": "PtSi(011)", "about": "Part of a network of reactions for the thermal atomic layer deposition of PtSi on itself. The slab was cut from the crystal at rev-vdW-DF2's lattice (a = 5.657, b = 3.626, c = 5.967 Å), and is 8.2 Å thick, with its lowest 50% of atoms held and Si outermost. In rev-vdW-DF2 it had the lowest surface energy of 37 endings of 9 low-index faces that aren't polar, each in its smallest cell, at chemical potentials midway between those of the film's equilibria with its two neighbouring solids. In rev-vdW-DF2's tests of this slab with Cl, CO and an adatom, a finer k-mesh than the energies' moved an energy of adsorption by up to 0.02 eV (1.4%), and more held layers by 0.11 eV (9.7%), where the percentages are of those energies' mean size.", "method": "Plane-wave PAW DFT in our DFT code. rev-vdW-DF2 made the structures and vibrations, from starts that learned potentials proposed, and r²SCAN+rVV10, optB88-vdW and RPBE are single points on those structures. optB88-vdW is close kin to rev-vdW-DF2, so their agreement shows little. RPBE has no dispersion, so it binds large fragments too weakly, to the slab and to each other. A star marks what is adsorbed. Energies are electronic, with no zero-point energy unless they say so. PET-MAD ran with D3 dispersion. The slab is Pt48Si48, with its lowest 48 atoms held, in a cell of 1.58 nm² by 25 Å, with a dipole correction. Its k-mesh is 2×2 shifted for structures and 2×2 shifted for energies, which are extrapolated from a Gaussian smearing of 0.2 eV. Each energy had a search for lower electronic states. rev-vdW-DF2's also tested for a magnet, and the other methods have spin only where it found one. Each layer is the lowest that was found with every copy whole and touching the slab, and with no atom of the slab over about 1.8 Å from its site. It has to repeat with the cell, so an order that doesn't fit is missed. Copies may not come within bonding distance, of about 1.25 single bonds, except by metal, Si or B atoms, or as bare P. Nothing here tests a layer against breaking up, or against a compound of the film.", "known_errors": ["Against 9 binding energies of H, O and small molecules on Ru, Rh and Ir, derived from measurements, the mean absolute error was 0.33 eV (29% of the mean size) in rev-vdW-DF2, 0.49 (43%) in r²SCAN+rVV10, 0.33 (29%) in optB88-vdW and 0.29 (25%) in RPBE. In rev-vdW-DF2, all of them were too strong. RPBE's error is mostly that of NH₃ and two alkanes, which it binds too weakly or not at all. In rev-vdW-DF2, 7 differences between them of over 0.2 eV (0.61 on average) were 25% off, and 100% had the right sign. So rev-vdW-DF2 missed our pass mark (0.2 eV and 25%, with differences under 50% off and 85% right in sign). Trends between faces are barely tested. No measured case had a halogen, a precursor or a large ligand, or was on Mo or a compound.", "Against the 7 densest layers seen in vacuum on Ru and Rh, the mean absolute error was 0.10 of a layer (17% of the mean size) in rev-vdW-DF2, 0.14 (23%) in r²SCAN+rVV10, 0.10 (17%) in optB88-vdW and 0.08 (14%) in RPBE. Ours end where one more molecule binds by under 30 kT, partly at assumed temperatures, and Cl's and Br's were 56% and 31% too dense in rev-vdW-DF2, though slow sticking may limit the measured ones. Against 2 measured falls of binding with coverage on Ru, the mean absolute error was 0.18 eV (41% of the mean size) in rev-vdW-DF2, 0.15 (34%) in r²SCAN+rVV10, 0.18 (40%) in optB88-vdW and 0.07 (16%) in RPBE. So rev-vdW-DF2 met our pass mark (20% in the layers, and 0.2 eV and 50% in the falls). No measured case was of a large ligand, or on Mo or a compound.", "For 42 random fragments and faces, a search twice as long from another seed differed by 0.010 eV a copy on average over 216 counts (4% of their mean change with coverage), and 0.24 at worst, where no atom of the slab had moved by over 0.8 Å. Where one had, it was 0.037 eV a copy on average over 69 counts (11% of their mean change with coverage), and 0.23 at worst.", "In 54 random cases with no spin in the narrower cells, VASP's r²SCAN+rVV10 gave the changes in a copy's mean energy with coverage within 0.011 eV of this program's on average (2.4% of their mean size), and 0.05 eV at worst."], "search": "At each count the learned potential PET-MAD began 64 to 96 relaxations, of ordered and random arrangements and of changes to the lowest. Another learned potential also ranked the lowest, with short anneals. DFT relaxed up to 4 of each count, and a lower one may exist.", "reaction": "½ Cl2(g) → Cl*", "how_to_read": "A further copy's energy is the mean for those added since the row before. Structures have z from the clean slab's highest atom. Only the last listed copy vibrates, with everything else still, and it needn't be a typical one.", "clean_face_in_rev-vdW-DF2": {"sides_Å": [[13.3, 0.0], [-5.96, 11.88]], "repeats_of_its_smallest_cell": 4, "work_function_eV": 5.07, "highest_atoms_Å": "Si 3.23 7.17 -1.88; Si -1.58 10.14 -1.88; Si 8.04 4.20 -1.88; Si -0.44 1.22 -1.88; Si 4.39 10.55 -1.88; Si 5.53 1.64 -1.88; Si 9.20 7.59 -1.88; Si 0.72 4.61 -1.88; Pt 5.21 8.37 -1.12; Pt 0.40 11.34 -1.12; Pt 10.02 5.40 -1.12; Pt 1.54 2.43 -1.12; Pt 10.53 0.98 -1.12; Pt 5.72 3.95 -1.12; Pt -3.91 9.89 -1.12; Pt 0.90 6.92 -1.12; Pt 7.83 1.90 -0.97; Pt 3.02 4.87 -0.96; Pt 6.69 10.82 -0.96; Pt -1.80 7.84 -0.97; Pt 2.43 9.34 -0.97; Pt 3.58 0.42 -0.97; Pt 7.24 6.37 -0.97; Pt -1.24 3.40 -0.97; Si 0.15 9.08 0.00; Si 1.30 0.17 0.00; Si 4.96 6.11 0.00; Si 9.77 3.14 0.00; Si 2.66 11.63 0.00; Si 3.81 2.72 0.00; Si 7.48 8.66 0.00; Si -1.00 5.69 -0.01"}, "layers": [{"copies": 1, "per_nm²": 0.6, "each_further_copy_eV": {"rev-vdW-DF2": -2.4, "r²SCAN+rVV10": -2.7, "optB88-vdW": -2.42, "RPBE": -2.19, "range": "0.51 eV, 21% of their mean size (0.30 eV without RPBE)", "signs": "agree"}, "in_rev-vdW-DF2": {"copies_by_their_bonds": {"Cl to 1 Si": 1}, "bonds_to_the_slab_Å": {"Cl–Si": "2.07"}, "mean_bader_charge_e": -0.72, "work_function_eV": 5.14, "largest_move_of_a_slab_atom_Å": 0.07, "the_last_copy's_wavenumbers_cm-1": "71 86 335", "structure_Å": "Cl -0.65 5.45 1.96"}}, {"copies": 4, "per_nm²": 2.5, "each_further_copy_eV": {"rev-vdW-DF2": -2.44, "r²SCAN+rVV10": -2.74, "optB88-vdW": -2.46, "RPBE": -2.2, "range": "0.54 eV, 22% of their mean size (0.30 eV without RPBE)", "signs": "agree"}, "mean_of_all_copies_eV": {"rev-vdW-DF2": -2.43, "r²SCAN+rVV10": -2.73, "optB88-vdW": -2.45, "RPBE": -2.2}, "in_rev-vdW-DF2": {"copies_by_their_bonds": {"Cl to 1 Si": 4}, "bonds_to_the_slab_Å": {"Cl–Si": "2.07"}, "to_the_nearest_other_copy_Å": "3.85 to 3.86", "mean_bader_charge_e": -0.71, "work_function_eV": 5.34, "largest_move_of_a_slab_atom_Å": 0.06, "the_last_copy's_wavenumbers_cm-1": "72 93 339", "structure_Å": "Cl 4.14 2.46 1.96; Cl 4.58 6.28 1.96; Cl 7.81 8.40 1.96; Cl 0.91 0.34 1.96"}}, {"copies": 6, "per_nm²": 3.8, "each_further_copy_eV": {"rev-vdW-DF2": -2.42, "r²SCAN+rVV10": -2.71, "optB88-vdW": -2.45, "RPBE": -2.2, "range": "0.51 eV, 21% of their mean size (0.29 eV without RPBE)", "signs": "agree"}, "mean_of_all_copies_eV": {"rev-vdW-DF2": -2.43, "r²SCAN+rVV10": -2.72, "optB88-vdW": -2.45, "RPBE": -2.2}, "in_rev-vdW-DF2": {"copies_by_their_bonds": {"Cl to 1 Si": 6}, "bonds_to_the_slab_Å": {"Cl–Si": "2.07"}, "to_the_nearest_other_copy_Å": "3.86 to 3.91", "mean_bader_charge_e": -0.71, "work_function_eV": 5.43, "largest_move_of_a_slab_atom_Å": 0.06, "the_last_copy's_wavenumbers_cm-1": "72 93 340", "structure_Å": "Cl 4.15 2.45 1.96; Cl -0.69 5.42 1.97; Cl -0.21 9.30 1.97; Cl 4.58 6.30 1.96; Cl 7.81 8.40 1.97; Cl 0.91 0.35 1.96"}}, {"copies": 8, "per_nm²": 5.1, "each_further_copy_eV": {"rev-vdW-DF2": -2.44, "r²SCAN+rVV10": -2.75, "optB88-vdW": -2.47, "RPBE": -2.19, "range": "0.56 eV, 23% of their mean size (0.31 eV without RPBE)", "signs": "agree"}, "mean_of_all_copies_eV": {"rev-vdW-DF2": -2.43, "r²SCAN+rVV10": -2.73, "optB88-vdW": -2.45, "RPBE": -2.2}, "in_rev-vdW-DF2": {"copies_by_their_bonds": {"Cl to 1 Si": 8}, "bonds_to_the_slab_Å": {"Cl–Si": "2.06"}, "to_the_nearest_other_copy_Å": "3.86 to 3.87", "mean_bader_charge_e": -0.7, "work_function_eV": 5.5, "largest_move_of_a_slab_atom_Å": 0.05, "the_last_copy's_wavenumbers_cm-1": "72 92 342", "structure_Å": "Cl 4.15 2.45 1.97; Cl -0.67 5.42 1.97; Cl 3.00 11.36 1.97; Cl 9.39 3.32 1.97; Cl -0.24 9.26 1.97; Cl 4.57 6.29 1.97; Cl 7.82 8.39 1.97; Cl 0.90 0.35 1.97"}}, {"copies": 9, "per_nm²": 5.7, "each_further_copy_eV": {"rev-vdW-DF2": -1.01, "r²SCAN+rVV10": -1.11, "optB88-vdW": -1.11, "RPBE": -0.47, "range": "0.64 eV, 69% of their mean size (0.10 eV without RPBE)", "signs": "agree"}, "mean_of_all_copies_eV": {"rev-vdW-DF2": -2.27, "r²SCAN+rVV10": -2.55, "optB88-vdW": -2.3, "RPBE": -2.0}, "in_rev-vdW-DF2": {"copies_by_their_bonds": {"Cl to 1 Si": 8, "Cl to 1 Pt and 1 Si": 1}, "bonds_to_the_slab_Å": {"Cl–Pt": "2.78", "Cl–Si": "2.06 to 2.16"}, "to_the_nearest_other_copy_Å": "3.24 to 3.89", "mean_bader_charge_e": -0.69, "work_function_eV": 5.52, "largest_move_of_a_slab_atom_Å": 0.68, "the_last_copy_is_bonded": "Cl to 1 Si", "the_last_copy's_wavenumbers_cm-1": "73 95 340", "structure_Å": "Cl -2.06 6.50 1.39; Cl 0.61 4.77 1.99; Cl 3.02 11.38 1.96; Cl 7.83 8.38 1.96; Cl 4.10 2.48 1.98; Cl 0.89 0.37 1.96; Cl 4.54 6.31 1.96; Cl -0.16 9.36 1.97; Cl 9.30 3.40 1.93"}}, {"copies": 10, "per_nm²": 6.3, "each_further_copy_eV": {"rev-vdW-DF2": -1.04, "r²SCAN+rVV10": -1.14, "optB88-vdW": -1.12, "RPBE": -0.46, "range": "0.68 eV, 72% of their mean size (0.10 eV without RPBE)", "signs": "agree"}, "mean_of_all_copies_eV": {"rev-vdW-DF2": -2.15, "r²SCAN+rVV10": -2.41, "optB88-vdW": -2.19, "RPBE": -1.85}, "in_rev-vdW-DF2": {"copies_by_their_bonds": {"Cl to 1 Si": 8, "Cl to 1 Pt and 1 Si": 2}, "bonds_to_the_slab_Å": {"Cl–Pt": "2.75", "Cl–Si": "2.06 to 2.17"}, "to_the_nearest_other_copy_Å": "3.23 to 3.79", "mean_bader_charge_e": -0.69, "work_function_eV": 5.53, "largest_move_of_a_slab_atom_Å": 0.65, "the_last_copy_is_bonded": "Cl to 1 Si", "the_last_copy's_wavenumbers_cm-1": "80 117 330", "structure_Å": "Cl 4.20 10.68 2.01; Cl 9.51 3.37 1.97; Cl -0.32 9.33 1.92; Cl -0.61 5.42 1.95; Cl 7.54 0.58 1.37; Cl 4.20 2.57 1.96; Cl -3.42 11.46 1.38; Cl 4.56 6.34 1.96; Cl 7.88 8.39 1.94; Cl -0.19 1.20 1.98"}}, {"copies": 12, "per_nm²": 7.6, "each_further_copy_eV": {"rev-vdW-DF2": -1.05, "r²SCAN+rVV10": -1.12, "optB88-vdW": -1.15, "RPBE": -0.48, "range": "0.67 eV, 71% of their mean size (0.10 eV without RPBE)", "signs": "agree"}, "mean_of_all_copies_eV": {"rev-vdW-DF2": -1.97, "r²SCAN+rVV10": -2.19, "optB88-vdW": -2.01, "RPBE": -1.62}, "in_rev-vdW-DF2": {"copies_by_their_bonds": {"Cl to 1 Si": 8, "Cl to 1 Pt and 1 Si": 4}, "bonds_to_the_slab_Å": {"Cl–Pt": "2.69", "Cl–Si": "2.07 to 2.19"}, "to_the_nearest_other_copy_Å": "3.22 to 3.47", "mean_bader_charge_e": -0.67, "work_function_eV": 5.5, "largest_move_of_a_slab_atom_Å": 0.63, "the_last_copy_is_bonded": "Cl to 1 Si", "the_last_copy's_wavenumbers_cm-1": "76 115 336", "structure_Å": "Cl 8.33 4.12 2.02; Cl 11.07 2.55 1.35; Cl 1.44 8.49 1.35; Cl -1.30 10.06 2.02; Cl 5.33 1.86 2.02; Cl 0.98 0.49 1.96; Cl 4.64 6.43 1.96; Cl 9.00 7.81 2.02; Cl 2.71 3.61 1.35; Cl -0.58 5.55 1.96; Cl 6.37 9.55 1.35; Cl 9.05 -0.40 1.96"}}, {"copies": 14, "per_nm²": 8.9, "mean_of_all_copies_eV": {"rev-vdW-DF2": -1.78, "r²SCAN+rVV10": -1.99, "optB88-vdW": -1.84, "RPBE": -1.4}, "in_rev-vdW-DF2": {"copies_by_their_bonds": {"Cl to 1 Si": 10, "Cl to 1 Pt and 1 Si": 3, "Cl to 1 Pt": 1}, "bonds_to_the_slab_Å": {"Cl–Pt": "2.42 to 2.69", "Cl–Si": "2.05 to 2.22"}, "to_the_nearest_other_copy_Å": "3.06 to 3.44", "mean_bader_charge_e": -0.65, "work_function_eV": 5.62, "largest_move_of_a_slab_atom_Å": 1.3, "the_last_copy_is_bonded": "Cl to 1 Si", "the_last_copy's_wavenumbers_cm-1": "116 154 335", "structure_Å": "Cl 7.66 0.40 1.36; Cl -2.33 6.73 1.27; Cl 0.23 5.17 2.24; Cl 7.81 8.63 1.94; Cl 4.37 10.54 1.98; Cl 2.71 3.60 1.29; Cl 3.43 7.13 2.01; Cl 0.76 0.41 1.88; Cl -2.08 11.30 1.44; Cl 0.24 9.06 2.08; Cl 6.20 5.65 1.35; Cl 8.94 3.70 1.55; Cl 11.29 1.97 2.69; Cl 5.43 2.35 2.15"}}, {"copies": 16, "per_nm²": 10.1, "mean_of_all_copies_eV": {"rev-vdW-DF2": -1.72, "r²SCAN+rVV10": -1.93, "optB88-vdW": -1.77, "RPBE": -1.3}, "in_rev-vdW-DF2": {"copies_by_their_bonds": {"Cl to 1 Si": 8, "Cl to 1 Pt and 1 Si": 6, "Cl to 1 Pt": 2}, "bonds_to_the_slab_Å": {"Cl–Pt": "2.42 to 2.72", "Cl–Si": "2.05 to 2.22"}, "to_the_nearest_other_copy_Å": "3.09 to 3.35", "mean_bader_charge_e": -0.63, "work_function_eV": 5.77, "largest_move_of_a_slab_atom_Å": 1.59, "the_last_copy_is_bonded": "Cl to 1 Pt", "the_last_copy's_wavenumbers_cm-1": "102 133 270", "structure_Å": "Cl 4.76 6.50 1.88; Cl 6.52 9.73 1.40; Cl 1.48 12.04 2.30; Cl 10.33 0.27 1.23; Cl 0.71 6.21 1.23; Cl -1.50 12.92 1.47; Cl 9.53 9.47 2.87; Cl 8.13 6.98 1.47; Cl 2.86 3.79 1.40; Cl 9.14 3.43 1.84; Cl -2.19 6.10 2.29; Cl -0.49 9.37 1.84; Cl -4.87 12.45 1.88; Cl 5.86 3.53 2.87; Cl -0.72 3.14 1.57; Cl 2.94 9.08 1.57"}}], "denser_layers": "With 20 copies DFT's relaxations left no such layer: one of the slab's atoms left its site (3 starts). So the last row is where the search ended, and a real layer may saturate before or after it.", "unevenness": "In rev-vdW-DF2 these counts lie above patches of a thinner and a denser layer: 14 (0.59 eV a cell). Either the copies gather into islands, or the denser layer rebuilds the face, or the cell or the search missed a lower arrangement.", "whether_the_methods_agree_on_further_copies": {"margin_eV": 0.05, "on_each_member's_sign": {"agree": 7, "disagree": 0}, "on_each_pair's_order": {"agree": 12, "disagree": 0, "too_close_to_tell": 9}}, "doubts": ["Some of these results are doubtful; see the notes after them."], "notes_on_the_results": {"doubts": ["With 14, 16 in the cell, atoms of the slab move by up to 1.6 Å, which the listed structures don't show. So those energies include a lifting of atoms or a rebuilding of the face, which wasn't searched for itself. They can lie several eV a cell above the lowest, so no further copy's energy is listed between such a row and the next."]}, "run_times": ["a search for a fragment's layers with the learned potential PET-MAD (120 atoms): 2,849 s on 16 vCPUs (AMD EPYC).", "anneals by molecular dynamics, and relaxations with a learned potential, and not DFT, 10 runs (97 to 116 atoms): 83 to 111 s each on one shared H100.", "relaxations with a learned potential, and not DFT, 10 runs (97 to 116 atoms): 1 to 2 s each on one shared H100.", "rev-vdW-DF2 relaxation of a slab in our DFT code, 33 runs (96 to 116 atoms): 43 to 566 s each on 16 vCPUs (AMD EPYC, Intel Xeon).", "rev-vdW-DF2 single point on a slab in our DFT code, with a search for lower electronic states, 11 runs (96 to 112 atoms): 25 to 606 s each on 16 vCPUs (AMD EPYC, Intel Xeon).", "r²SCAN+rVV10 single point on a slab in our DFT code, with a search for lower electronic states, 10 runs (96 to 112 atoms): 137 to 267 s each on 16 vCPUs (AMD EPYC, Intel Xeon).", "optB88-vdW single point on a slab in our DFT code, with a search for lower electronic states, 10 runs (96 to 112 atoms): 42 to 69 s each on 16 vCPUs (AMD EPYC).", "RPBE single point on a slab in our DFT code, with a search for lower electronic states, 10 runs (96 to 112 atoms): 25 to 50 s each on 16 vCPUs (AMD EPYC, Intel Xeon).", "rev-vdW-DF2 force constants of an adsorbate by finite differences in our DFT code, 9 runs (97 to 112 atoms): 144 to 217 s each on 16 vCPUs (AMD EPYC)."]}